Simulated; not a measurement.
{"material": "amorphous SiO₂/largely crystalline HfO₂ with an oxide layer of 50% Ce and 50% Ti", "family": "dipole layers between amorphous silica and largely crystalline hafnia", "design": {"dopant": "Ti", "codopant": "Ce", "share": 50}, "added_cations_1e14_per_cm2": {"Ce": 3.63, "Ti": 3.63}, "method": "Learned potentials made this structure. NEP89 quenched the two films, and PET-MAD relaxed them, and then, with every mass set to 25 u, melted the middle of the stack at 5000 K, held it at 3200 K for 4.5 ps, cooled it to 1400 K in 9 ps and then to 100 K, and relaxed it. r²SCAN at 500 eV (PAW, Γ point, dipole correction) then relaxed it for up to 12 steps, towards 0.12 eV/Å. Atoms tagged 0 stayed where the potentials put them, and those tagged 2 moved as one body. The undoped stacks' and crystalline oxides' values were calculated beforehand in the DFT code, with the same PAW files. A threshold shift is the vacuum step of a blank, which is the same stack with a layer of HfO₂, less this stack's.", "check_against_measurements": "This method missed its check: for six elements, differences between mean shifts were 0.32 V off, where 0.25 was allowed and predicting no change gives 0.44. That supports a large change's direction, and not its size. The other quantities are unchecked. No measured shift was compared for Ce. Measured with Ti alone, in other stacks: about +0.25 V for 1 nm of its oxide (Maeng et al., Applied Physics Letters 96, 082905, 2010).", "limits": "There is no silicon channel, gate metal or fixed charge, and the layer was put at the interface by hand. The potentials have no explicit long-range electrostatics. PET-MAD's energies favour large dipoles more than r²SCAN's do, so it probably exaggerates differences between layers. The slab's free faces can set its gap. The melt's height is fixed by an assumed volume for each oxide, which the added thickness mostly repeats.", "note": "This is one small glass. Its step scatters from glass to glass by 0.6 to 1.2 V, depending on the layer, so only the mean of many is a prediction. A state's shares are as the DFT code divides it among the atoms, and another division would give other shares.", "zero_of_the_shifts": "The blank only adds HfO₂ to HfO₂, which should shift nothing, yet its vacuum step lies 0.26 ± 0.05 V from that of the stack with no layer, for an unknown cause. So the zero of these shifts is unsure by about that much, and those from the blank were mostly more negative than the measured ones.", "threshold_shift_of_all_cells_V": {"mean": -0.348, "standard_error": 0.055, "cells": 124, "mean_from_the_stack_with_no_layer": -0.085}, "r2SCAN": {"vacuum_step_hafnia_less_silica_eV": -1.458, "slab_gap_eV": 1.731, "highest_filled_state_shares": {"Si": 0.02, "O": 0.88, "Hf": 0.01, "Ce": 0.08, "Ti": 0.0}, "lowest_empty_state_shares": {"Si": 0.0, "O": 0.04, "Hf": 0.0, "Ce": 0.95, "Ti": 0.0}, "threshold_shift_V": -0.32, "largest_force_left_eV_per_angstrom": 0.071, "dopants": {"Ce": {"effective_coordination_number": 5.46, "oxygen_bond_angstrom": 2.247, "share_of_its_oxygens_on_Si": 0.37, "share_of_its_oxygens_on_Hf": 0.37}, "Ti": {"effective_coordination_number": 4.39, "oxygen_bond_angstrom": 1.891, "share_of_its_oxygens_on_Si": 0.32, "share_of_its_oxygens_on_Hf": 0.53}}, "Si_O_Si_bridges": 43, "oxygens_on_one_Si": 10, "O_O_bonds": 0}, "structure_from_the_learned_potentials": {"cell_angstrom": [10.5, 10.5, 29.0], "elements": "Si O O Si O O O O O O O O O O Si O O O O Si O Si O Si O O O Si O O Si O Si Si O O O O O Si O O Si Si Si Si Si O O O O O O Si Si O O O Si Si Si Si O O O O O O Si Si O O O O O Hf O O Hf Hf O O O Hf Hf O Hf O Hf O O Hf O O O O O O O O O O Hf Hf O Hf O Hf Hf Hf O O Hf O O O O O O O O Hf O O O O O O Hf O O Hf O Hf Hf O Hf O Hf Hf Hf O O O Ce Ti Ce O O O O O Ce Ti O O Ce Ti O O O O Ti O O O O O", "tags": "011000001100101101111111010100100110011011101011111001101100001100000110122221121212221222111222221221211121111121112211121121211222111122212122111111111111111111111111", "positions_angstrom": [[5.218, 5.362, 7.97], [0.332, 7.596, 12.41], [8.81, 3.663, 9.263], [4.324, 3.213, 6.081], [1.137, 1.319, 5.897], [6.629, 0.207, 6.1], [0.399, 10.289, 8.051], [4.559, 6.758, 7.411], [2.315, 6.224, 11.486], [4.37, 1.904, 11.976], [2.836, 3.386, 5.439], [2.194, 7.564, 6.627], [0.934, 8.276, 9.939], [7.838, 1.337, 8.217], [1.455, 3.244, 9.354], [9.255, 6.217, 10.086], [4.456, 1.588, 6.21], [9.028, 9.394, 9.625], [6.984, 7.495, 10.618], [0.613, 7.222, 13.966], [5.398, 5.381, 9.548], [4.257, 9.953, 9.398], [3.228, 0.504, 10.028], [6.074, 4.364, 10.61], [0.028, 6.51, 5.479], [8.276, 6.887, 12.712], [10.154, 7.907, 7.632], [1.581, 7.759, 11.364], [5.563, 3.87, 5.205], [4.366, 4.037, 7.504], [4.635, 3.209, 12.925], [4.326, 9.26, 6.259], [7.028, 4.199, 5.907], [9.7, 5.002, 9.096], [10.146, 0.002, 11.774], [3.38, 8.829, 8.623], [7.637, 2.713, 6.115], [5.143, 9.312, 10.584], [5.112, 4.339, 11.875], [1.472, 2.885, 6.176], [3.908, 6.582, 13.631], [7.439, 9.951, 11.579], [6.351, 8.718, 11.454], [0.607, 7.782, 6.309], [2.802, 5.651, 12.952], [0.201, 0.11, 6.43], [8.825, 10.399, 10.868], [7.443, 4.928, 11.22], [1.42, 5.727, 13.913], [9.736, 7.08, 14.795], [0.419, 2.382, 10.3], [1.792, 2.91, 7.767], [9.182, 0.542, 6.118], [8.061, 6.411, 11.199], [7.874, 2.383, 9.445], [9.522, 5.233, 7.528], [6.406, 2.939, 9.882], [2.828, 3.06, 10.201], [10.381, 8.952, 8.864], [7.81, 1.194, 6.615], [5.103, 0.162, 6.651], [3.623, 8.076, 7.198], [0.776, 4.721, 9.362], [8.504, 1.468, 10.603], [5.194, 0.178, 8.259], [0.514, 9.245, 5.595], [6.644, 5.122, 7.202], [0.252, 3.848, 5.703], [9.777, 5.136, 5.941], [3.042, 1.691, 11.092], [3.194, 4.038, 13.318], [8.309, 4.967, 5.219], [3.28, 2.574, 16.486], [5.347, 8.458, 21.97], [5.348, 5.739, 21.786], [1.85, 6.994, 23.367], [1.849, 5.74, 21.786], [4.618, 0.147, 14.179], [8.873, 6.048, 19.656], [5.345, 1.738, 23.359], [7.07, 9.892, 20.142], [3.595, 0.445, 23.724], [1.946, 4.217, 18.246], [7.096, 9.576, 22.256], [0.097, 4.331, 22.273], [1.844, 3.213, 21.977], [3.484, 8.515, 18.29], [7.094, 2.886, 23.793], [8.844, 1.738, 23.362], [8.847, 3.217, 21.98], [8.732, 2.107, 18.291], [3.778, 3.333, 18.338], [0.367, 4.943, 16.478], [7.096, 8.14, 23.79], [1.84, 0.49, 21.772], [8.851, 5.744, 21.792], [8.844, 0.491, 21.773], [1.849, 8.46, 21.969], [1.624, 8.259, 14.639], [0.094, 2.885, 23.795], [5.345, 0.487, 21.772], [5.338, 9.856, 18.177], [3.597, 4.328, 22.266], [1.832, 0.534, 19.706], [0.111, 7.238, 20.074], [5.389, 6.085, 19.55], [3.598, 8.142, 23.788], [1.888, 5.842, 19.626], [7.097, 3.26, 18.655], [10.417, 3.405, 18.15], [0.024, 4.639, 19.981], [3.632, 4.57, 20.108], [5.348, 6.992, 23.368], [8.461, 9.47, 14.084], [5.18, 7.359, 17.877], [7.026, 1.884, 20.092], [7.094, 0.444, 23.728], [3.6, 5.697, 23.741], [9.477, 7.078, 17.887], [8.514, 4.219, 15.187], [7.187, 7.133, 19.363], [3.598, 9.577, 22.252], [7.153, 4.656, 20.161], [1.738, 7.269, 18.14], [7.098, 5.697, 23.746], [7.457, 7.187, 15.981], [8.848, 8.463, 21.978], [0.011, 9.867, 20.136], [8.742, 0.49, 19.596], [5.347, 3.212, 21.974], [0.105, 5.698, 23.749], [1.844, 1.738, 23.36], [0.506, 1.903, 19.328], [5.399, 0.645, 19.712], [6.95, 8.493, 17.553], [3.504, 1.751, 19.539], [0.099, 9.578, 22.254], [0.092, 0.444, 23.729], [8.85, 6.995, 23.374], [9.087, 5.825, 16.244], [7.096, 4.331, 22.271], [3.612, 9.76, 20.083], [3.595, 2.886, 23.79], [0.102, 8.141, 23.788], [1.658, 3.619, 15.31], [7.762, 7.928, 14.179], [4.829, 0.57, 16.241], [8.807, 9.505, 18.197], [8.636, 4.654, 18.044], [3.609, 9.312, 16.318], [6.081, 8.472, 13.051], [1.648, 9.704, 18.243], [6.989, 0.689, 13.806], [0.098, 1.78, 12.044], [3.596, 7.053, 19.815], [6.48, 9.625, 15.902], [3.619, 8.712, 13.974], [9.167, 2.586, 14.914], [5.431, 4.558, 18.189], [5.546, 2.007, 18.028], [5.609, 2.694, 14.06], [8.752, 1.834, 13.192], [0.157, 8.404, 18.644], [0.056, 2.428, 16.304], [2.684, 8.756, 11.988], [0.37, 2.849, 13.759], [7.761, 1.561, 15.52], [1.876, 1.404, 12.18]]}, "structure_after_r2SCAN": {"cell_angstrom": [10.5, 10.5, 29.0], "elements": "Si O O Si O O O O O O O O O O Si O O O O Si O Si O Si O O O Si O O Si O Si Si O O O O O Si O O Si Si Si Si Si O O O O O O Si Si O O O Si Si Si Si O O O O O O Si Si O O O O O Hf O O Hf Hf O O O Hf Hf O Hf O Hf O O Hf O O O O O O O O O O Hf Hf O Hf O Hf Hf Hf O O Hf O O O O O O O O Hf O O O O O O Hf O O Hf O Hf Hf O Hf O Hf Hf Hf O O O Ce Ti Ce O O O O O Ce Ti O O Ce Ti O O O O Ti O O O O O", "tags": "011000001100101101111111010100100110011011101011111001101100001100000110122221121212221222111222221221211121111121112211121121211222111122212122111111111111111111111111", "positions_angstrom": [[5.218, 5.362, 7.97], [0.279, 7.68, 12.322], [8.795, 3.662, 9.268], [4.324, 3.213, 6.081], [1.137, 1.319, 5.897], [6.629, 0.207, 6.1], [0.399, 10.289, 8.051], [4.559, 6.758, 7.411], [2.244, 6.269, 11.388], [4.328, 1.938, 11.964], [2.836, 3.386, 5.439], [2.194, 7.564, 6.627], [0.965, 8.309, 9.89], [7.838, 1.337, 8.217], [1.455, 3.25, 9.329], [9.23, 6.263, 9.984], [4.456, 1.588, 6.21], [9.036, 9.37, 9.648], [6.89, 7.514, 10.475], [0.488, 7.27, 13.873], [5.325, 5.296, 9.569], [4.217, 9.987, 9.376], [3.18, 0.541, 9.991], [6.045, 4.317, 10.648], [0.028, 6.51, 5.479], [8.278, 6.974, 12.517], [10.154, 7.907, 7.632], [1.561, 7.813, 11.32], [5.563, 3.87, 5.205], [4.366, 4.037, 7.504], [4.454, 3.224, 12.969], [4.326, 9.26, 6.259], [7.028, 4.199, 5.907], [9.693, 4.992, 9.082], [10.088, -0.004, 11.843], [3.38, 8.829, 8.623], [7.637, 2.713, 6.115], [5.073, 9.369, 10.588], [5.231, 4.28, 12.026], [1.472, 2.885, 6.176], [3.779, 6.533, 13.591], [7.39, 9.944, 11.525], [6.3, 8.724, 11.366], [0.607, 7.782, 6.309], [2.663, 5.676, 12.851], [0.201, 0.11, 6.43], [8.807, 10.379, 10.883], [7.422, 4.971, 11.129], [1.249, 5.754, 13.773], [9.577, 7.134, 14.65], [0.424, 2.317, 10.194], [1.792, 2.91, 7.767], [9.182, 0.542, 6.118], [8.006, 6.456, 11.04], [7.875, 2.373, 9.45], [9.522, 5.233, 7.528], [6.408, 2.888, 9.942], [2.815, 3.101, 10.204], [10.381, 8.952, 8.864], [7.81, 1.194, 6.615], [5.103, 0.162, 6.651], [3.623, 8.076, 7.198], [0.759, 4.716, 9.385], [8.561, 1.454, 10.58], [5.194, 0.178, 8.259], [0.514, 9.245, 5.595], [6.644, 5.122, 7.202], [0.252, 3.848, 5.703], [9.777, 5.136, 5.941], [3.008, 1.716, 11.07], [2.987, 4.056, 13.128], [8.309, 4.967, 5.219], [2.864, 2.664, 16.357], [4.999, 8.649, 21.74], [5.0, 5.93, 21.555], [1.502, 7.185, 23.137], [1.502, 5.931, 21.555], [4.45, 0.154, 13.977], [8.54, 6.23, 19.431], [4.997, 1.929, 23.128], [6.712, 10.038, 19.919], [3.247, 0.636, 23.493], [1.661, 4.491, 17.992], [6.748, 9.767, 22.026], [-0.25, 4.522, 22.043], [1.496, 3.404, 21.746], [3.16, 8.713, 18.058], [6.746, 3.077, 23.563], [8.496, 1.929, 23.131], [8.499, 3.408, 21.75], [8.487, 2.3, 18.204], [3.431, 3.525, 18.176], [0.035, 5.044, 16.265], [6.748, 8.331, 23.559], [1.492, 0.681, 21.542], [8.503, 5.936, 21.561], [8.496, 0.682, 21.542], [1.501, 8.651, 21.739], [1.52, 8.228, 14.604], [-0.253, 3.076, 23.564], [4.997, 0.678, 21.541], [5.03, 10.061, 17.927], [3.249, 4.519, 22.035], [1.519, 0.699, 19.478], [-0.232, 7.456, 19.871], [5.068, 6.267, 19.31], [3.251, 8.333, 23.558], [1.567, 6.04, 19.4], [6.773, 3.42, 18.432], [10.123, 3.601, 17.923], [-0.312, 4.838, 19.731], [3.292, 4.752, 19.9], [5.0, 7.183, 23.138], [8.372, 9.5, 14.033], [4.85, 7.545, 17.615], [6.667, 2.042, 19.852], [6.746, 0.635, 23.498], [3.252, 5.888, 23.51], [9.193, 7.214, 17.675], [8.178, 4.414, 14.899], [6.856, 7.309, 19.115], [3.25, 9.768, 22.022], [6.818, 4.831, 19.924], [1.409, 7.457, 17.925], [6.75, 5.888, 23.516], [7.199, 7.342, 15.763], [8.5, 8.654, 21.748], [-0.326, 10.104, 19.891], [8.363, 0.616, 19.389], [5.0, 3.404, 21.744], [-0.243, 5.889, 23.518], [1.496, 1.929, 23.13], [0.424, 2.187, 19.012], [5.044, 0.823, 19.471], [6.596, 8.708, 17.326], [3.212, 1.926, 19.351], [-0.249, 9.77, 22.024], [-0.256, 0.635, 23.499], [8.502, 7.186, 23.144], [8.761, 5.933, 16.063], [6.749, 4.522, 22.04], [3.284, 9.933, 19.836], [3.247, 3.077, 23.559], [-0.246, 8.332, 23.557], [1.336, 3.71, 15.095], [7.703, 7.926, 13.998], [4.429, 0.927, 15.969], [8.452, 9.655, 17.977], [8.284, 4.816, 17.809], [3.317, 9.565, 16.126], [6.034, 8.431, 12.956], [1.319, 9.884, 18.002], [6.843, 0.561, 13.826], [0.046, 1.79, 11.937], [3.28, 7.236, 19.569], [6.247, 9.863, 15.709], [3.554, 8.689, 13.974], [8.819, 2.747, 14.708], [5.085, 4.736, 17.976], [5.202, 2.211, 17.787], [5.059, 2.708, 14.337], [8.422, 1.85, 13.111], [-0.166, 8.577, 18.415], [-0.258, 2.57, 16.074], [2.661, 8.781, 11.978], [0.102, 2.968, 13.495], [7.502, 1.766, 15.463], [1.823, 1.452, 12.153]]}, "run_times": ["melt and quench of 2 cells with the learned potential PET-MAD, 64 runs (168 atoms): 2,435 to 5,540 s each on 4 vCPUs (AMD EPYC, Intel Xeon).", "r²SCAN relaxation, 128 runs (168 atoms): 388 to 6,854 s each on 16 vCPUs (AMD EPYC, Intel Xeon).", "HSE06 single point, 3 runs (168 atoms): 588 to 840 s each on 16 vCPUs (AMD EPYC)."]}